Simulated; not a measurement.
{"formula": "Ba6RhN2Cl3", "space_group": "C2/m", "property": "refractive index and optical absorption", "method": {"name": "r²SCAN+rVV10 by independent particles, moved to HSE06's gap, without excitons, local fields, phonons or spin–orbit coupling", "program": "dft", "known_error": "In our tests on 54 crystals with direct gaps over 1.2 eV, it missed the refractive index measured below the gap by 3% on average, while Abbe numbers were about a quarter too high, and absorption near the edge was often only half the measured."}, "notes": ["The onsets share the error of HSE06's gap. In our tests on 13 compounds of Ru, Rh or Os without moments, to which it gave under 2.3 eV, HSE06's gap was always wider than the measured one, by 0.35 eV on average.", "Coordinates of k are in the reciprocal axes of the conventional cell.", "The remaining notes are on the crystal's structure and ground state.", "In our tests on compounds of Rh, Ir, Pd, Pt or Au with oxygen or a halogen, the gap in r²SCAN+rVV10 was typically 30 to 50% narrower than HSE06's, which may itself be too wide."], "caution": "Some of these results are doubtful; see the notes after them.", "values": {"refractive_index_at_long_wavelengths": 2.56, "electronic_permittivity": 6.55, "refractive_index_at_589_nm": 3.19, "refractive_index_at_589_nm_by_polarisation": {"nearly perpendicular to the ab plane": 3.05, "along b": 3.32, "at 7° from a": 3.36}, "birefringence_at_long_wavelengths": 0.151, "birefringence_at_589_nm": 0.307, "abbe_number": null, "onset_of_direct_absorption_at_1_per_μm_eV": 1.96, "onset_above_band_gap_eV": 0.09, "onset_of_direct_absorption_at_10_per_μm_eV": 2.35, "direct_absorption_at_589_nm_per_μm": 9.6, "efficiency_of_an_ideal_solar_cell_0.5_μm_thick_by_direct_absorption_percent": 22.5}, "structure": {"cell": {"a": 7.264, "b": 12.597, "c": 7.945, "beta": 107.89}, "sites": [["Ba", "4i", 0.2882, 0, 0.8014], ["Ba", "8j", 0.244, 0.1775, 0.1985], ["Rh", "2a", 0, 0, 0], ["N", "4g", 0, 0.3327, 0], ["Cl", "2d", 0, 0.5, 0.5], ["Cl", "4h", 0, 0.1629, 0.5]], "relaxed_in": "r²SCAN+rVV10", "starting_structure": "a calculated one from the Alexandria database"}, "ground_state": {"method": "r²SCAN+rVV10", "program": "dft", "energy_above_hull_meV_per_atom": 0, "magnetic_order": "none"}, "notes_on_the_results": {"notes": ["Every transition is moved up by 0.25 eV, which makes the least direct gap 1.94 eV, as in HSE06. The band gap in HSE06 is 1.88 eV, and without phonons nothing is absorbed between the two.", "The transition across r²SCAN+rVV10's least direct gap, at the zone-boundary point k = (0, 1, 0.5), is weak: its Kane energy 2|p|²/m is 0.10 eV, as a mean over polarisations. The first transition at that point whose mean Kane energy is 1 eV or more lies 0.71 eV higher.", "Some polarisation reaches 1 per μm at 1.94 eV, and at 2.08 eV all of them do, a spread of 0.14 eV. The first polarisation lies nearly perpendicular to the ab plane and the last at 7° from a, 88° apart.", "Up to 9 eV, the mean ε₂, smoothed by 0.1 eV, has peaks of 8.5 at 3.1 eV and 4.4 at 6.8 eV.", "Light of 589 nm lies above the direct gap, so the index there is the real part of a complex one, which we haven't tested and which can change fast with the wavelength. The mean index rises by 0.2674 from 656 to 486 nm, for an Abbe number of 8.2, which doesn't count, since the crystal absorbs at or near those wavelengths.", "Sunlight (AM1.5G) offers 17.6 mA/cm² above the band gap of 1.88 eV, of which a film 500 nm thick on a mirror, with no reflection at its front, absorbs 15.5 by direct transitions. With only the radiative loss of a perfect absorber with that gap, a film's efficiency would be 22.5%."]}, "run_times": {"this_property": ["HSE06 single point with band energies (12 atoms, 30 k-points, bands at 7 k-points): 42 s on 16 vCPUs (Intel Xeon).", "r²SCAN+rVV10 single point with independent-particle optics (12 atoms, 60 k-points, 30-point k-mesh for the optics, 151 bands, k·p interpolation between the k-points): 2.1 min on 4 vCPUs (Intel Xeon).", "r²SCAN+rVV10 single point with independent-particle optics (12 atoms, 60 k-points, 1 k-point for the optics, 58 empty bands): 57 s on 4 vCPUs (Intel Xeon).", "Together these used 23 vCPU-minutes."]}}